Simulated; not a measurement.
{"formula": "Cs2HoYSe4", "space_group": "P2/m", "property": "Bader charges", "method": {"name": "r²SCAN+rVV10, with Bader's analysis of the density", "program": "our DFT code", "known_error": "In our tests on ten compounds of lanthanides with 4f in the core, our DFT code's charge on the lanthanide was 0.03 to 0.08 e higher than VASP's, and no other element's differed by more."}, "notes": ["A Bader charge is not an oxidation state: in a salt it's usually smaller, and in an alloy it also counts how the atoms share the space.", "Our own script averages the atoms' charges, and gives any maximum of the density on a bond between two like atoms of a non-metal or metalloid to those atoms.", "The remaining notes are on the crystal's structure and ground state.", "Ho is calculated as trivalent, with its 4f electrons held in the core, so their moment and levels are left out. Its PAW file is pslibrary's, regenerated with an added f projector that was set by agreement with VASP.", "The gap in r²SCAN+rVV10 is usually too narrow, but the 4f levels that are left out, above all Pr's and Tb's, can really lie inside a wide gap, and make the real one narrower still."], "structure": {"cell": {"a": 7.271, "b": 4.201, "c": 8.653, "beta": 106.26}, "sites": [["Cs", "1a", 0, 0, 0], ["Cs", "1e", 0.5, 0.5, 0], ["Ho", "1f", 0, 0.5, 0.5], ["Y", "1g", 0.5, 0, 0.5], ["Se", "2m", 0.227, 0, 0.6861], ["Se", "2n", 0.2695, 0.5, 0.3132]], "relaxed_in": "r²SCAN+rVV10", "starting_structure": "a calculated one from the Alexandria database"}, "values": {"mean_charges_e": {"Cs": 0.77, "Ho": 1.91, "Y": 1.98, "Se": -1.36}, "mean_basin_volumes_Å3": {"Cs": 36.5, "Ho": 16.3, "Y": 15.4, "Se": 37.3}}, "ground_state": {"method": "r²SCAN+rVV10", "program": "our DFT code", "energy_above_hull_meV_per_atom": 1, "magnetic_order_without_4f_moments": "none"}, "run_times": {"this_property": ["Our DFT code, r²SCAN+rVV10 single point with Bader charges (8 atoms, 144 k-points): 37 s on 4 vCPUs (Intel Xeon)."]}}